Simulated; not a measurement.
{"title": "The residual resistivity of TiSi2 (C54) with Sb on sites of Si, 2.9 for each 100 of all its sites, which is 4% of its Si sites", "composition, at.%": {"Ti": 33.3, "Si": 63.8, "Sb": 2.9}, "the perfect crystal": "TiSi2 (C54), Fddd (70)", "series": ["The residual resistivity of TiSi2 (C54) with Sb on sites of Si", "The residual resistivity of TiSi2 (C54) with defects, about 3 for each 100 of all the crystal's sites", "The residual resistivity of silicides with Sb on sites of Si, about 3 for each 100 of all the crystal's sites"], "method": "The Kubo–Greenwood formula, summed by our own script on the levels and velocities of plane-wave PAW DFT in VASP 6.6.1, in r²SCAN, PBEsol and LDA, all on structures that PBEsol relaxed at 400 eV on 2×2×2 k-points. Each method has one self-consistent run on each cell, on 8 other inequivalent k-points, at 400 eV, with a Gaussian smearing of 0.1 eV and the PBE PAW datasets Si, Ti_pv and Sb. The runs have no spin, and no moments were tried. A periodic cell conducts perfectly by itself, so each one's conductivity, as a mean over directions, was summed with an added scattering rate η of 0.1 to 0.5 eV (a Lorentzian's half width), and fitted to 1/(ρ + aη) + cη. The result is the cells' mean ρ, and the extrapolation is our own. The atoms are at rest, so it leaves out phonons, as well as grain boundaries, surfaces, spin–orbit coupling and localisation beyond the cell.", "structures found by": "Three supercells of different shapes each had 70 Ti and 140 Si sites. In each, 6 random Si atoms were replaced by Sb. Each cell was shaken and relaxed on the learned potential PET-MAD, and PBEsol then relaxed its atoms and its cell. The disorder is frozen in, and wasn't annealed. We didn't calculate whether the crystal would hold so much, or would hold it in this form, so a real film may instead have other defects, clusters or a second phase.", "our tests": "We compared about 680 of our results with about 3 defects for each 100 sites, in PBEsol, with the dilute limit by another method and program, which they needn't match exactly. In hosts with ample carriers, about 530 defects with no spin gave a median of 0.99 times that limit, with four fifths between 0.78 and 1.22 times, and all between 0.3 and 2.5. Another 70 weak scatterers, whose limit is under 5 µΩ·cm, gave 0.8 to 2.3 times, and 34 that were run with spin 0.2 to 1.9. In semimetals and other hosts with few carriers, 46 gave 0.1 to 3.3 times. That leaves out the cases that we call unresolved and ten whose guests lay in another place, and no larger amount was compared. The functionals share these errors, so their spread is no bound on them.", "lab check": "This method narrowly passed its lab check on crystals. r²SCAN (or PBEsol, for three with moments) was off by a factor of 1.32 on average, where our limit for passing is 1.35, against the measured residual resistivities of 21 crystals with 2 to 26% of vacancies or solutes. It gave 0.6 to 1.3 times the measured value, but 3.5 times for one nitride whose perfect crystal is unstable. It put in the right order all ten pairs that differ only in amount, and whose measured values differ by over 20%. None had interstitials or exchanged atoms, and none was of NiAl, TiN, Ru, Mo, Rh or Ir.", "doubts": ["The perfect crystal should give zero, but gives 1.1 µΩ·cm in r²SCAN, 1.4 µΩ·cm in PBEsol and 1.4 µΩ·cm in LDA, as the fit can take low transitions between a crystal's own bands for scattering. This value may be too high by about as much.", "Some of these results are doubtful; see the notes after them."], "the methods' range, as % of their mean": 10, "each element's rough share of the states at the Fermi level within the atoms' spheres, in r²SCAN, %": {"Ti": 82, "Si": 17, "Sb": 1}, "the first cell": {"vectors, Å": [[-4.794, -12.343, 4.277], [4.8, 4.119, 12.851], [-11.993, 8.234, 4.282]], "atoms, Å": [["Si", -3.58, -8.81, 6.4], ["Si", -14.41, -2.6, 12.8], ["Si", -2.39, -5.45, 8.57], ["Si", -3.61, -3.4, 6.43], ["Si", -3.74, -0.65, 6.53], ["Si", -2.42, -2.78, 8.58], ["Si", -2.41, 2.79, 8.57], ["Si", -1.2, 0.74, 6.44], ["Si", -1.2, 3.42, 6.44], ["Si", 0.0, 1.35, 8.57], ["Si", -4.81, -5.45, 12.84], ["Si", -3.61, -7.49, 10.7], ["Si", -3.61, -4.82, 10.71], ["Si", -2.41, -6.84, 12.82], ["Si", -2.52, -1.4, 12.96], ["Si", -1.19, -3.51, 10.71], ["Si", 0.01, -2.78, 12.86], ["Si", -0.02, 2.78, 12.85], ["Si", 1.26, 0.78, 10.75], ["Si", 1.15, 3.43, 10.72], ["Si", 2.42, 1.34, 12.88], ["Si", -2.34, -5.45, 17.01], ["Si", -1.24, -7.52, 14.93], ["Si", -1.17, -4.79, 14.94], ["Si", -4.89, -10.94, 4.13], ["Si", -4.8, -5.47, 4.28], ["Si", 1.22, -3.4, 14.99], ["Si", 1.21, -0.73, 15.01], ["Si", -2.39, -6.89, 4.28], ["Si", -1.19, -3.44, 2.16], ["Si", -1.2, -0.78, 2.03], ["Si", -11.93, 5.38, 8.59], ["Si", -4.81, -9.51, 8.55], ["Si", -6.04, 0.73, 6.43], ["Si", -6.03, 3.43, 6.47], ["Si", -4.84, 1.36, 8.55], ["Si", -9.55, -5.47, 12.82], ["Si", -3.61, 4.84, 6.43], ["Si", -8.39, -4.81, 10.69], ["Si", -2.4, 5.47, 8.56], ["Si", -7.19, -1.35, 12.84], ["Si", -6.01, -3.4, 10.7], ["Si", -6.02, -0.7, 10.72], ["Si", -4.83, -2.79, 12.85], ["Si", -4.8, 2.77, 12.85], ["Si", -3.68, 0.78, 10.69], ["Si", -3.6, 3.42, 10.71], ["Si", -2.42, 1.36, 12.85], ["Si", -2.38, 6.89, 12.84], ["Si", -1.22, 4.84, 10.7], ["Si", -6.01, -4.82, 14.96], ["Si", -0.02, 5.46, 12.83], ["Si", -4.81, -1.34, 17.13], ["Si", -3.6, -3.39, 14.97], ["Si", -3.64, -0.67, 15.03], ["Si", -2.4, -2.75, 17.12], ["Si", -7.22, -1.35, 4.29], ["Si", -1.25, 0.7, 14.99], ["Si", -1.23, 3.39, 15.0], ["Si", -4.89, -2.83, 4.28], ["Si", -4.92, 2.73, 4.4], ["Si", -3.63, 0.61, 2.12], ["Si", -2.39, 1.46, 4.29], ["Si", -7.19, -5.43, 8.56], ["Si", -5.93, -7.43, 6.42], ["Si", -6.0, -4.8, 6.43], ["Si", -4.77, -6.85, 8.57], ["Si", -4.84, -1.37, 8.61], ["Si", -8.38, 4.8, 6.44], ["Si", -13.11, -4.88, 10.66], ["Si", -7.17, 5.44, 8.57], ["Si", -11.96, -1.31, 12.82], ["Si", -10.76, -3.38, 10.67], ["Si", -10.77, -0.7, 10.69], ["Si", -9.58, -2.77, 12.83], ["Si", -9.58, 2.76, 12.85], ["Si", -8.39, 0.72, 10.71], ["Si", -8.39, 3.39, 10.71], ["Si", -7.19, 1.34, 12.85], ["Si", -7.18, 6.76, 12.85], ["Si", -5.99, 4.81, 10.71], ["Si", -5.91, 7.44, 10.69], ["Si", -4.78, 5.44, 12.85], ["Si", -9.48, -1.25, 17.1], ["Si", -8.39, -3.39, 14.98], ["Si", -8.35, -0.69, 14.96], ["Si", -7.21, -2.76, 17.11], ["Si", -7.18, 2.78, 17.12], ["Si", -5.99, 0.73, 14.98], ["Si", -5.99, 3.4, 14.99], ["Si", -4.8, 1.36, 17.13], ["Si", -9.59, 2.76, 4.29], ["Si", -3.6, 4.82, 14.99], ["Si", -3.55, 7.47, 15.0], ["Si", -7.24, 1.32, 4.29], ["Si", -11.94, -5.46, 8.54], ["Si", -10.87, -7.44, 6.4], ["Si", -10.78, -4.79, 6.41], ["Si", -9.59, -6.88, 8.56], ["Si", -9.59, -1.35, 8.56], ["Si", -8.39, -3.38, 6.42], ["Si", -8.4, -0.71, 6.43], ["Si", -7.21, -2.76, 8.56], ["Si", -7.21, 2.76, 8.58], ["Si", -13.17, 0.73, 10.7], ["Si", -1.19, -4.84, 6.43], ["Si", -11.98, 1.36, 12.85], ["Si", 0.09, -1.4, 8.51], ["Si", -10.76, 4.79, 10.73], ["Si", -10.85, 7.45, 10.69], ["Si", -9.57, 5.42, 12.86], ["Si", 2.33, 2.85, 8.58], ["Si", -13.18, -0.59, 14.98], ["Si", 0.02, -5.45, 12.83], ["Si", -10.76, 0.75, 14.98], ["Si", -10.77, 3.41, 14.98], ["Si", -9.57, 1.38, 17.12], ["Si", -9.59, 6.88, 17.14], ["Si", -8.37, 4.82, 14.99], ["Si", -8.38, 7.5, 15.02], ["Si", -7.19, 5.46, 17.14], ["Si", -7.14, 10.97, 17.09], ["Si", -5.81, 8.83, 15.15], ["Si", -10.76, -0.66, 19.25], ["Si", -9.53, 5.49, 4.34], ["Si", -14.37, -1.32, 8.53], ["Si", -8.35, 0.75, 19.24], ["Si", -13.17, -0.7, 6.41], ["Si", -11.97, -2.77, 8.55], ["Si", -11.98, 2.74, 8.57], ["Si", -10.79, 0.71, 6.43], ["Si", -10.79, 3.39, 6.43], ["Si", -9.59, 1.34, 8.57], ["Si", -9.57, 6.86, 8.54], ["Ti", -1.19, -6.16, 10.7], ["Ti", -2.39, -8.19, 8.56], ["Ti", -1.21, 2.1, 10.71], ["Ti", -2.44, 0.03, 8.53], ["Ti", -3.61, -6.15, 14.97], ["Ti", -0.01, 4.13, 8.57], ["Ti", -1.19, -2.05, 14.99], ["Ti", -2.41, -4.11, 12.84], ["Ti", -3.65, -2.11, 2.1], ["Ti", 0.03, 0.03, 12.92], ["Ti", -5.99, -10.28, 6.38], ["Ti", 2.4, 4.12, 12.82], ["Ti", -3.58, -6.13, 6.42], ["Ti", -4.8, -8.22, 4.26], ["Ti", -1.17, -2.1, 6.48], ["Ti", -2.4, -4.16, 4.3], ["Ti", 1.17, 2.09, 6.42], ["Ti", 0.0, 0.01, 4.3], ["Ti", -3.59, 6.17, 10.71], ["Ti", -4.79, 4.12, 8.57], ["Ti", -6.0, -2.05, 14.99], ["Ti", -7.2, -4.11, 12.83], ["Ti", -3.6, 2.06, 14.99], ["Ti", -4.8, 0.0, 12.85], ["Ti", -1.22, 6.15, 15.01], ["Ti", -2.4, 4.12, 12.85], ["Ti", -8.39, -6.12, 6.42], ["Ti", -4.83, -4.08, 17.07], ["Ti", -6.01, -2.05, 6.43], ["Ti", -7.21, -4.12, 4.29], ["Ti", -3.61, 2.07, 6.44], ["Ti", -4.84, 0.02, 4.29], ["Ti", -6.0, -6.16, 10.7], ["Ti", -7.16, -8.17, 8.61], ["Ti", -3.63, -2.07, 10.73], ["Ti", -4.8, -4.1, 8.57], ["Ti", -10.74, -2.01, 14.95], ["Ti", -11.94, -4.14, 12.77], ["Ti", -8.38, 2.07, 14.98], ["Ti", -9.59, 0.0, 12.84], ["Ti", -5.98, 6.16, 15.0], ["Ti", -7.19, 4.08, 12.85], ["Ti", -8.38, -2.03, 19.28], ["Ti", -4.75, 8.2, 12.86], ["Ti", -10.78, -2.04, 6.42], ["Ti", -7.17, 0.02, 17.11], ["Ti", -8.4, 2.06, 6.44], ["Ti", -4.8, 4.12, 17.13], ["Ti", -5.99, 6.17, 6.43], ["Ti", -7.19, 4.11, 4.29], ["Ti", -8.39, -2.05, 10.7], ["Ti", -9.58, -4.11, 8.55], ["Ti", -6.0, 2.07, 10.71], ["Ti", -7.2, 0.0, 8.57], ["Ti", 1.24, -2.07, 10.71], ["Ti", -11.98, 4.11, 12.85], ["Ti", -8.45, 10.34, 15.05], ["Ti", -9.63, 8.19, 12.9], ["Ti", -10.77, 2.08, 19.24], ["Ti", -11.98, 0.06, 17.12], ["Ti", -13.18, 2.05, 6.43], ["Ti", -9.58, 4.12, 17.13], ["Ti", -10.8, 6.13, 6.42], ["Ti", -7.19, 8.23, 17.16], ["Ti", -13.15, -2.02, 10.69], ["Ti", -14.32, -4.14, 8.48], ["Ti", -10.79, 2.06, 10.71], ["Ti", -11.99, 0.0, 8.56], ["Ti", -8.39, 6.12, 10.7], ["Ti", -9.58, 4.1, 8.57], ["Sb", -15.59, -3.4, 10.63], ["Sb", -1.21, -0.72, 10.73], ["Sb", -2.43, -1.34, 4.31], ["Sb", -8.41, -8.93, 6.43], ["Sb", -8.43, 8.91, 10.65], ["Sb", -7.09, 9.61, 12.99]]}, "notes_on_the_results": {"doubts": ["In r²SCAN, PBEsol and LDA a higher range of η moves the value by over 20%."]}, "run_times": ["relaxations with the learned potential PET-MAD, and not DFT, 4 runs (210 atoms): 18 to 32 s each on 4 vCPUs (Intel Xeon).", "PBEsol relaxation, in VASP, 4 runs (210 atoms): 601 to 1,735 s each on 32 vCPUs (AMD EPYC, Intel Xeon).", "r²SCAN single point with optical matrix elements, in VASP, 6 runs (210 atoms): 2,588 to 3,184 s each on 32 vCPUs (AMD EPYC).", "PBEsol single point with optical matrix elements, in VASP, 6 runs (210 atoms): 1,251 to 2,320 s each on 32 vCPUs (AMD EPYC, Intel Xeon).", "LDA single point with optical matrix elements, in VASP, 6 runs (210 atoms): 875 to 2,793 s each on 32 vCPUs (AMD EPYC, Intel Xeon)."]}